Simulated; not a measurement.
{"formula": "PtSi3As2", "space_group": "P1", "property": "point defect", "of": {"defect": "Ge on As's site", "site": ["As", "1a", 0.4394, 0.6853, 0.3144]}, "method": {"name": "HSE06 supercell at one k-point, with the atoms held where r²SCAN left them after a search in PBEsol, and corrected for its size", "program": "VASP 6.6.1, with our DFT code for the band gap and the permittivities, and pydefect 0.10.1 for the correction"}, "notes": ["This method can miss carriers that trap themselves on low-spin Co in its oxides, so it may miss one on Pt here, and a shallow level may in truth be deep.", "Only the nearest neighbours are listed, so longer bonds may be left out.", "A shallow level's depth isn't the hybrid's own, since the model takes its mass and permittivity from the study in r²SCAN."], "caution": "Some of these results are doubtful; see the notes after them.", "values": {"host_band_gap_eV": 0.76, "stable_charges": [0, -1], "transition_levels": [{"charges": "0/-1", "above_valence_band_eV": 0.0, "below_conduction_band_eV": 0.76, "kind": "shallow acceptor"}]}, "structure": {"cell": {"a": 4.981, "b": 5.672, "c": 8.334, "alpha": 91.86, "beta": 93.25, "gamma": 108.06}, "sites": [["Pt", "1a", 0, 0, 0], ["Pt", "1a", 0.1417, 0.277, 0.428], ["Si", "1a", 0.1945, 0.7468, 0.8361], ["Si", "1a", 0.3239, 0.0518, 0.2341], ["Si", "1a", 0.4845, 0.312, 0.6563], ["Si", "1a", 0.7251, 0.6182, 0.102], ["Si", "1a", 0.8125, 0.2491, 0.1872], ["Si", "1a", 0.8188, 0.9044, 0.5021], ["As", "1a", 0.3373, 0.4081, 0.9124], ["As", "1a", 0.4394, 0.6853, 0.3144], ["As", "1a", 0.6402, 0.9866, 0.7515], ["As", "1a", 0.9402, 0.5613, 0.5942]], "relaxed_in": "r²SCAN", "starting_structure": "a calculated one from the Alexandria database"}, "ground_state": {"method": "r²SCAN", "program": "our DFT code", "energy_above_hull_meV_per_atom": 0, "magnetic_order": "none"}, "notes_on_the_results": {"notes": ["Charges from +1 to −1 were calculated, in a supercell of 48 atoms whose images lie 10.0 Å apart. There, at one mean-value k-point, away from Γ, VASP relaxed ten defect structures with PBEsol, and then, with r²SCAN, the best at each charge that the defect held. A relaxation stops, often at its first step in the second functional, once it is predicted to gain under 4 meV more in the first or 8 meV in the second, and that gain is counted. One that runs out of steps may have up to 50 meV left. The size correction (after Kumagai and Oba) uses a static permittivity of 19 to 22 by axis. Of three sites it is on the one that is lowest at a charge of −1, by 0.01 and 0.07 eV in PBEsol. Its other charges were started only there, and on another site its levels may differ. Of the four sites that As has, only three were calculated.", "VASP then ran HSE06 on two of the defect's structures and on the perfect cell, with the atoms held. Those are the states that were stable in r²SCAN or might become so, and the hybrid hasn't tested any other charge. The valence-band top is the perfect cell's highest level, moved by r²SCAN's step from its k-point to the true top, and the gap of 0.8 eV is HSE06's by our DFT code. These values leave out spin–orbit coupling, which hardly changes the ground state's gap.", "As the Fermi level rises through the gap, the defect's charge goes from 0 to −1. (0/−1) is shallow: no deeper state of its hole was found, and a hydrogen-like model with a calculated band mass of 0.31 free-electron masses binds it by under 0.01 eV. No positive state was found to be stable in the gap.", "Counting from the valence-band top, the study from r²SCAN's energies, in the same gap, has (0/−1) shallow, under 0.01 eV from the valence-band top by a hydrogen-like model.", "At a charge of −1, it has 3 Si at 2.41 Å and 1 Pt at 2.53 Å, where As had 3 Si at 2.38 to 2.43 Å and 1 Pt at 2.58 Å.", "In HSE06 some of the charge is in a band at a charge of 0, so that state is left out.", "These further numbers aren't settled. A state at a charge of 0 isn't counted, since some of the charge is in a band. If it is counted, then by HSE06's own states, at 0 and −1, (0/−1) lies 0.02 eV inside the valence band. The energy of so spread a hole depends on the cell. At its one k-point, the perfect crystal's highest filled level lies 0.40 eV below the valence-band top, and the hole gains up to 0.15 eV by exchange with itself.", "The remaining notes are on the crystal's structure and ground state.", "At its size, the gap in r²SCAN is typically 20 to 40% too narrow, by our tests, and can be under half the real one."], "on_the_method": {"known_error": "Only two deep acceptors' levels were checked, which were 0.06 and 0.13 eV deeper than measured."}}, "run_times": {"this_property": ["Our DFT code, r²SCAN single point (12 atoms, 48 k-points): 9 s on 4 vCPUs (AMD EPYC).", "Our DFT code, HSE06 single point with band energies (12 atoms, 80 k-points, bands at 9 k-points): 7.0 min on 16 vCPUs (Intel Xeon).", "Our DFT code, r²SCAN single point with band energies (12 atoms, 90 k-points, bands at 4 k-points): 41 s on 4 vCPUs (Intel Xeon).", "Our DFT code, r²SCAN DFPT Γ-point phonons, permittivity and Born charges with their ground state (12 atoms, 120 k-points, further k-points of its own for the field's response): 4.0 min on 16 vCPUs (AMD EPYC).", "pydefect, finite-size charge corrections, 10 runs: 2 to 3 s each on 4 vCPUs (AMD EPYC), summing to 21 s.", "Its runs, timed or not, include those on the perfect crystal, and the semilocal search for the defect's structures."]}}